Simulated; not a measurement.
{"formula": "FeGa", "space_group": "R-3m", "property": "surface energy and work function", "of": {"face": "(0 2 -2 1)", "terminations": ["Ga, with 2 Ga at 0.73 Å beneath it as cut", "2 Ga, with 2 Fe at 0.20 Å and Fe at 0.66 Å beneath it as cut"]}, "method": {"name": "r²SCAN on a slab", "program": "dft", "known_error": "In our r²SCAN tests on four faces of Fe and Ni, work functions were 0.25 to 1.0 eV too low, and Fe's mean surface energy matched measurement; other magnets' are untested."}, "notes": ["The slab was started in the crystal's magnetic order, and no other was tried at the face.", "The surface stress is rough: in our test on one face of a metal, it went from 0.8 to 1.9 N/m with the mesh and the thickness.", "The moments are sizes, for each element's outermost atoms, however deep those lie. Each is within a sphere whose radius is about 0.4 of its atom's shortest bond, so a change in that bond at the face changes the value by that alone.", "The cut isn't flat, but goes round some atoms.", "The slab's two sides differ, so its energy and stress are their means, and any pair of numbers is in the order of the terminations.", "The slab is bare and stoichiometric. A learned potential (PET-OMat) chose its cut and starting positions, from which r²SCAN relaxed it, with its middle held. A reconstruction may have been missed, and no other thickness was tried.", "The remaining notes are on the crystal's structure and ground state.", "r²SCAN puts the magnetic metals Cr, Fe and Co too low in energy beside many of their compounds, so one that has been made can seem unstable, most of all where that element is among its competing phases.", "r²SCAN can give a metal moments that are too large, or that the real one lacks, and can choose the wrong order."], "values": {"mean_surface_energy_J_per_m2": 1.6, "work_function_eV": [4.6, 4.39], "mean_tensile_surface_stress_averaged_over_directions_N_per_m": 1.1, "outer_atoms_move_out_from_slab_middle_A": [{"Ga": -0.19}, {"Ga": -0.27}], "moment_within_spheres_of_topmost_atoms_μB": [{"Fe": 2.99}, {"Fe": 2.82}], "their_moment_within_spheres_in_the_crystal_μB": [{"Fe": 2.68}, {"Fe": 2.44}]}, "structure": {"cell": {"a": 12.464, "c": 7.7}, "sites": [["Fe", "3a", 0, 0, 0], ["Fe", "18h", 0.0731, 0.9269, 0.251], ["Fe", "18h", 0.1153, 0.8847, 0.5819], ["Ga", "3b", 0, 0, 0.5], ["Ga", "18f", 0.3873, 0, 0], ["Ga", "18h", 0.1163, 0.8837, 0.9256]], "relaxed_in": "r²SCAN", "starting_structure": "a measured one from the Crystallography Open Database", "slab": {"atoms": 78, "thickness_A": 13.3, "surface_cell": {"a": 8.84, "b": 8.84, "gamma": 90.3}}}, "ground_state": {"method": "r²SCAN", "program": "dft", "energy_above_hull_meV_per_atom": 12, "magnetic_order": "ferromagnetic"}, "notes_on_the_results": {"notes": ["The cut breaks 28.2 Fe–Ga (2.48 to 2.67 Å), 24.3 Ga–Ga (2.60 to 3.17 Å) and 12.8 Fe–Fe (2.49 to 2.79 Å) bonds per nm², for the two new faces together.", "Another cut of this face gives 1.6 J/m², as the mean of its two sides."]}, "run_times": {"this_property": ["The learned potential PET-OMat, first guess at the structure, which DFT may not use (26 atoms): 12 s on 4 vCPUs (Intel Xeon).", "The learned potential PET-OMat, screening and relaxations of candidate slabs, 3 runs (at most 96 atoms): from 56 s (1 face) to 1.9 min (6 faces) on 16 vCPUs, summing to 4.0 min.", "r²SCAN relaxation in a fixed cell, 5 runs (25 k-points, spin-polarised, cell with vacuum): from 2.5 min (52 atoms, 7 steps) to 15 min (78 atoms, 9 steps) on 16 vCPUs (AMD EPYC), summing to 30 min.", "r²SCAN single point, 8 runs (spin-polarised): from 2.4 min (26 atoms, 704 k-points) to 8.8 min (78 atoms, 49 k-points, cell with vacuum) on 16 vCPUs (AMD EPYC), summing to 38 min.", "Together these used 19 vCPU-hours.", "These runs were for 5 cuts of its faces together."]}}